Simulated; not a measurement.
{"film": "amorphous InGaZnO₄", "defect": "one added H", "method": "Plane-wave PAW DFT in VASP 6.6.1, with the potentials In_d, Ga_d_GW, Zn, O and H, at 450 eV, in a periodic amorphous cell of about 72 metal atoms, made self-consistent at the one k-point (¼, ¼, ¼). Each run begins with a rough one in PBEsol, which in a charged cell gives a BRMIX warning, as it starts from neutral atoms. Every run is a single point at a structure that r²SCAN relaxed in our DFT code, in a cell that a learned potential had quenched. A defect's structure is a minimum from a search about one site. It needn't be the lowest there, nor its charge the stable one. The cell has one defect for about 100 O, and a uniform background cancels any charge. Its O are matched to the perfect film's by the least movement, which also names any vacant site, and a distance from the defect is from the nearest of that site and its H. r²SCAN and LAK are meta-GGAs, and HSE06 is a screened hybrid. A quadrupole coupling, as NMR sees it, is C_Q = eQV_zz/h, where V_zz is the largest principal value in size of the electric field gradient at the nucleus, with the atoms at rest and no spin. η is that tensor's asymmetry, from 0 to 1, and near 1 the sign of C_Q means little. Q is 2.85783 for ²H, −25.58 for ¹⁷O, 772 for ¹¹⁵In, 107 for ⁷¹Ga and 122 for ⁶⁷Zn, in mb (Pyykkö, Mol. Phys. 116, 1328, 2018), the last good to 8%. The cores are frozen, so their polarisation is left out. The atoms described are any H, any hydroxyl's O, the nearest metal to any H on metal and, where electrons are trapped, the nearby metal or pair of metals whose spheres gain most s electrons in r²SCAN. Beside an H, those must also match the metals that hold the electrons in our DFT code. If that leaves no O or no metal, the most changed one is added, which is that within 4 Å whose 1s level the defect moves most, up or down. In, Ga and Zn count as bonded to O within 2.65, 2.35 and 2.5 Å, and to H within 2.45, 2.2 and 2.25, and H to O within 1.3.", "film's_making": "The film is modelled by 8 cubic, periodic and stoichiometric cells of 168 atoms, with no surface and no hydrogen of their own. A learned potential cooled each from a melt, at 10 K/ps from 1,900 to 700 K, at no pressure. r²SCAN relaxed the cells to zero pressure, though a cube keeps a shear stress of about 1 GPa, and aged them: it put a vacancy (neutral, and +2) or a proton at each O, or a hydride beside each metal atom, relaxed, undid that and relaxed again, and kept any form that was over 0.04 eV lower with no O–O or metal–metal bond. A wider search can still find lower ones. A sputtered or ALD film isn't made so, and its structure may differ.", "known_errors": "Against PySCF's r²SCAN with all electrons in 11 small molecules, the gradients at In, Ga and Zn were on average 10 to 12% too small with the usual potentials, and 2 to 4% with semicore ones, which free the next s and p shells. With either they were about 4% too small at O, and 3% too large at H. In four cells of amorphous InGaZnO₄, semicore potentials raised In's by 10%, Ga's by 9% and Zn's by 4%. No value here is corrected for that. In five defects' cells with the usual potentials, a cutoff of 600 eV or four k-points moved an element's in r²SCAN by under 1% on average. No larger cell was tried, and no second code has repeated a film.", "lab_check": "Against seven measured couplings of Zn, Ga and O in crystalline oxides and hydroxides, r²SCAN's median miss was 20%, which misses our bar of 15%, LAK's 20% and HSE06's 18%. r²SCAN's were 20 to 26% too small at three Ga, 43% at the one Zn, and up to 17% too large at three O. With semicore potentials, which we tried afterwards, its median miss was 18%. We found none at In or H, or in a film.", "series": "Quadrupole couplings: added H atoms in amorphous InGaZnO₄", "cell": {"name": "cell 6, site 161", "atoms_with_no_defect": "In24 Ga24 Zn24 O96", "side_Å": 12.75, "film's_density_g/cm³": 5.84}, "charge": "−1", "hydrogen_is": "H on metal", "atoms_within_4_Å_of_the_defect_or_described_below,_by_their_numbers_in_this_cell,_xyz_in_Å": "H 168: 0.00 0.00 0.00; Ga 42: -0.84 -0.20 1.35; O 161: 0.83 -1.50 1.67; O 101: -1.95 1.30 0.62; O 145: 0.28 1.85 -1.85; Ga 30: -1.31 2.12 -0.87; In 4: 2.20 0.83 -1.34; O 97: 1.88 -1.31 -1.51; O 150: 2.35 1.28 0.67; O 104: -0.48 -2.62 -1.04; Zn 50: 0.28 -1.44 -2.51; O 103: -2.13 -1.60 1.16; Ga 28: 1.38 -2.69 0.01; Ga 31: -2.19 -2.16 -0.57; O 142: -1.07 0.24 3.16; In 22: 2.83 -0.43 1.83; O 90: -3.19 -0.82 -1.34; O 141: -0.67 -0.20 -3.65; O 95: 3.11 -2.20 0.68; O 110: -2.84 1.90 -1.89; Zn 64: -3.80 1.16 -0.06", "about_this_form": ["This form came from a search for H on metal, which usually isn't the lowest at this charge: in r²SCAN a hydroxyl beside a metal–metal bond is often lower."], "nuclei": [{"nucleus": "²H of atom 168", "is": "an H on metal", "neighbours_(and_how_many_O_each_metal_has)": "Ga at 1.60 Å (4 O); nearest O at 2.39 and 2.43 Å", "C_Q_MHz": {"r²SCAN": 0.066, "LAK": 0.069, "HSE06": 0.067}, "η": {"r²SCAN": 0.11, "LAK": 0.12, "HSE06": 0.09}}, {"nucleus": "¹⁷O of atom 101", "is": "the most changed O within 4 Å", "neighbours_(and_how_many_O_each_metal_has)": "Ga at 1.83 Å (4 O), Zn at 1.97 Å (5 O), Ga at 2.00 Å (4 O)", "from_the_defect_Å": 2.43, "in_the_perfect_film": "Ga at 1.82 Å (4 O), Ga at 1.85 Å (4 O), Zn at 2.20 Å (5 O)", "moved_from_there_Å": 0.51, "in_the_perfect_film_in_r²SCAN": {"C_Q_MHz": 5.63, "η": 0.88}, "C_Q_MHz": {"r²SCAN": 5.01, "LAK": 4.72, "HSE06": 5.15}, "η": {"r²SCAN": 0.6, "LAK": 0.62, "HSE06": 0.62}}, {"nucleus": "⁷¹Ga of atom 42", "is": "the nearest metal to an H on metal", "neighbours": "O at 1.88, 1.92, 2.00 and 2.14 Å; H at 1.60 Å; nearest metal Ga at 3.06 Å", "from_the_defect_Å": 1.6, "in_the_perfect_film": "O at 1.83, 1.85, 1.88 and 1.89 Å; nearest metal Ga at 3.08 Å", "moved_from_there_Å": 0.31, "in_the_perfect_film_in_r²SCAN": {"C_Q_MHz": 15.8, "η": 0.19}, "C_Q_MHz": {"r²SCAN": -28.2, "LAK": -28.5, "HSE06": -29.1}, "η": {"r²SCAN": 0.24, "LAK": 0.22, "HSE06": 0.22}}], "other_atoms_within_4_Å": {"columns": "the atom (and its neighbours), its distance from the defect in Å, C_Q in MHz in the perfect film in r²SCAN, the same here in r²SCAN, LAK and HSE06, and η here in r²SCAN", "rows": ["O 161 (InGa3) 2.39 -3.25 -1.72 -1.64 -1.77 0.50", "O 145 (In3Ga) 2.63 -2.02 -2.38 -2.26 -2.46 0.48", "Ga 30 (4 O) 2.64 -13.6 -18.7 -18.7 -19.6 0.92", "In 4 (6 O) 2.71 168 182 181 191 0.86", "O 97 (InGa2Zn) 2.75 2.21 2.32 2.18 2.45 0.60", "O 150 (In3) 2.76 4.27 4.71 4.33 5.00 0.52", "O 104 (Ga2Zn2) 2.86 -4.25 -3.91 -3.76 -4.06 0.59", "Zn 50 (4 O) 2.91 -21.5 -21.7 -22.0 -22.7 0.81", "O 103 (Ga2Zn) 2.91 5.37 5.16 4.83 5.36 0.46", "Ga 28 (6 O) 3.02 12.1 8.8 8.8 9.1 0.92", "Ga 31 (4 O) 3.13 17.6 20.6 20.5 21.3 0.57", "O 142 (In2Ga) 3.35 5.43 5.90 5.50 6.20 0.40", "In 22 (6 O) 3.40 -153 138 136 146 0.91", "O 90 (InGaZn2) 3.55 2.71 3.69 3.50 3.85 0.45", "O 141 (InGaZn2) 3.72 -0.96 1.32 1.20 1.42 0.58", "O 95 (In2Ga) 3.87 5.34 5.20 4.90 5.42 0.11", "O 110 (InGaZn2) 3.91 -2.56 -2.27 -2.14 -2.41 0.12", "Zn 64 (5 O) 3.97 15.6 -24.8 -25.4 -25.9 0.51"]}, "run_times": ["r²SCAN ground state, with core levels and field gradients, in VASP, 2 runs (168 to 169 atoms): 497 to 589 s each on 16 vCPUs (Intel Xeon).", "LAK ground state, with core levels and field gradients, in VASP (169 atoms): 827 s on 16 vCPUs (AMD EPYC).", "HSE06 ground state, with core levels and field gradients, in VASP (169 atoms): 3,669 s on 16 vCPUs (Intel Xeon)."]}